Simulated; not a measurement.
{"formula": "BAs", "space_group": "F-43m", "property": "relaxed structure and ground state", "method": {"name": "rVV10", "program": "VASP 6.6.1", "in_general": "The crystal is relaxed with density functional theory in VASP, a plane-wave PAW code, using rVV10, a nonlocal van der Waals functional, with spin. DFT starts from a learned potential's guess (PET-MAD or PET-OMat) where that lies near the starting structure, and from the starting structure too where the guess goes far. A few collinear magnetic orders are tried wherever a moment survives, and the relaxation keeps the starting symmetry unless such an order lowers it. All this is at 0 K, for perfectly ordered crystals, without zero-point energy, spin–orbit coupling or a Hubbard U. VASP gives the energies, forces and stresses, and our own optimiser moves the atoms and the cell, with the stress corrected for the finite cutoff."}, "structure": {"cell": {"a": 4.837}, "sites": [["B", "4a", 0, 0, 0], ["As", "4c", 0.25, 0.25, 0.25]], "relaxed_in": "rVV10", "starting_structure": "a measured one from the Crystallography Open Database", "before_relaxation": {"space_group": "F-43m", "cell": {"a": 4.777}, "sites": [["B", "4a", 0, 0, 0], ["As", "4c", 0.25, 0.25, 0.25]]}}, "values": {"volume_Å3_per_atom": 14.14, "density_g_per_cm3": 5.03, "formation_energy_eV_per_atom": 0.019, "band_gap_eV": 1.27, "least_direct_gap_eV": 3.28, "magnetic_order": "none"}, "measured": ["Measured at an unlisted temperature: a = 4.777 Å (Wyckoff, Crystal Structures, volume 1, 1963; COD 9008833). The relaxed volume is 3.8% larger."], "notes_on_the_results": {"notes": ["Relaxed BAs: space group F-43m, 2 atoms in the primitive cell, 14.14 Å³ per atom, 5.03 g/cm³", "Neighbours: B has 4 As at 2.09 Å. As has 4 B at 2.09 Å.", "Formation energy: 0.019 eV per atom, from α-rhombohedral B (space group R-3m) and grey As (space group R-3m).", "Magnetism: no moments survive from a start with parallel spins.", "Band gap (rVV10): 1.27 eV, indirect, from Γ to a point near k = (0.78, 0, 0). The least direct gap is 3.28 eV, at Γ. Here k is in the reciprocal axes of the conventional cell."]}, "run_times": {"this_calculation": ["VASP, rVV10 single point, 2 runs (2 atoms): 7 s (9×9×9 k-mesh) and 9 s (6×6×6 k-mesh, spin-polarised, light settings) on 16 vCPUs.", "The learned potential PET-OMat, finite-difference Hessian to precondition DFT's relaxation (2 atoms): 11 s on 4 vCPUs (AMD EPYC).", "VASP, rVV10 relaxation (2 atoms, 6×6×6 k-mesh, 3 steps): 25 s on 16 vCPUs (AMD EPYC).", "VASP, rVV10 single point with band energies (2 atoms, 7×7×7 k-mesh, bands at 81 k-points): 10 s on 16 vCPUs (AMD EPYC).", "Together these used 14 vCPU-minutes."]}}